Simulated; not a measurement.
{"formula": "Cu(NO3)2", "space_group": "Pmn2_1", "property": "vacancy", "of": {"defect": "N vacancy", "site": ["N", "2a", 0, 0.7812, 0.4735], "charge": 0}, "method": {"name": "r²SCAN supercell, relaxed in a fixed cell", "program": "dft", "known_error": "In 25 pure metals the vacancy's energy was 0.3 eV from the measured one on average and up to 1.1 eV off, and five vacancies other than O's in compounds with a gap were 0.2 to 1.1 eV too low; no alloy or metallic compound was checked, and of magnetic compounds only two oxides, whose O vacancies were 0.3 and 0.9 eV too high."}, "notes": ["It is in an antiferromagnetic supercell of 72 atoms that repeats every 9.8 Å.", "In the compound the chemical potential of N is at most its element's, and wherever it is lower, the vacancy costs less by as much.", "Only the neutral defect was calculated, though in a crystal with a gap a charged one may cost less.", "An element's sites are numbered in the order in which the structure lists them.", "The remaining notes are on the crystal's structure and ground state.", "r²SCAN can choose the wrong magnetic order, or give one to a crystal that really has none."], "caution": "Some of these results are doubtful; see the notes after them.", "values": {"formation_energy_with_its_atom_put_in_its_element_eV": 2.25, "the_same_with_no_atom_moved_eV": 7.09, "element_as": "N₂ molecules", "change_of_net_moment_muB": 1.0}, "structure": {"cell": {"a": 11.124, "b": 5.077, "c": 8.361}, "sites": [["Cu", "4b", 0.249, 0.2259, 0], ["N", "2a", 0, 0.2296, 0.0412], ["N", "2a", 0, 0.7812, 0.4735], ["N", "4b", 0.2105, 0.23, 0.67], ["O", "2a", 0, 0.0483, 0.9463], ["O", "2a", 0, 0.6658, 0.6002], ["O", "4b", 0.0962, 0.332, 0.0951], ["O", "4b", 0.096, 0.8489, 0.401], ["O", "4b", 0.2015, 0.3799, 0.7896], ["O", "4b", 0.2118, 0.3202, 0.5339], ["O", "4b", 0.2182, 0.9838, 0.6949]], "relaxed_in": "r²SCAN", "starting_structure": "a calculated one from the Materials Project"}, "ground_state": {"method": "r²SCAN", "program": "dft", "energy_above_hull_meV_per_atom": 0, "magnetic_order": "antiferromagnetic"}, "notes_on_the_results": {"notes": ["Those differ slightly, which adds to the error of any difference between the runs, and can by itself fail a check.", "Of the sites that DFT relaxed, the cheapest is N2.", "Relaxing moves the nearest atoms: 3 O by between 1.05 Å inwards and 0.04 Å outwards. The distances that shorten by 0.4 Å or more, to under 3.6 Å, are 2 O–O from 2.19 to 1.34 Å and 2 O–O from 4.11 to 3.55 Å.", "The crystal's gap in r²SCAN is 1.41 eV, and the vacancy leaves no level deep in it, and no free electrons or holes. Its filled levels lie up to about 0.2 eV above the valence band.", "A learned potential (PET-OMat) gave DFT its first guesses. It also pushed the atoms around this vacancy to look for other minima, and the lowest that it reached in that way led DFT to the same energy as another starting structure. From the undistorted crystal, DFT reached the same energy. 14 further starting structures for DFT had a new bond between two of the vacancy's anions, or one anion moved into the empty site. Those gave no clearly lower form. Also relaxed: N1 from its first guess, 0.07 eV higher (its largest move is O's 1.32 Å and its shortest new contact is O–O at 1.34 Å); N3 from its first guess, 0.13 eV higher (its largest move is O's 1.20 Å and its shortest new contact is O–O at 1.32 Å); N3 from a pushed guess, 0.23 eV higher (its largest move is O's 1.26 Å and its shortest new contact is O–O at 1.32 Å); N1 from a starting structure with an anion in the empty site, 0.30 eV higher; N3 from a starting structure with an anion in the empty site, 0.49 eV higher; N3 from a starting structure with bonded anions, 0.85 eV higher; N2 from a starting structure with an anion in the empty site, 0.87 eV higher; N2 from a starting structure with bonded anions, 1.00 eV higher; N1 from a starting structure with bonded anions, 1.04 eV higher; N1 from a starting structure with bonded anions, 1.12 eV higher; N2 from a starting structure with bonded anions, 1.14 eV higher; N3 from a starting structure with bonded anions, 1.68 eV higher.", "The remaining notes are on the crystal's structure and ground state.", "Without a U, the gap in r²SCAN of a compound with moments on an open d shell can be several times too narrow."]}, "run_times": {"this_property": ["The learned potential PET-OMat, relaxations of a supercell with a vacancy (71 atoms, 3 defect positions): 6.2 min on 16 vCPUs (AMD EPYC).", "r²SCAN relaxation in a fixed cell, 23 runs (8 k-points, spin-polarised): from 42 s (72 atoms, 5 steps) to 4.2 min (71 atoms, 21 steps) on 16 vCPUs, summing to 46 min.", "r²SCAN single point, 9 runs (spin-polarised): from 14 s (36 atoms, 16 k-points) to 50 s (71 atoms, 16 k-points) on 16 vCPUs (AMD EPYC), summing to 5.8 min.", "r²SCAN relaxation in a fixed cell, with its SCF unconverged (71 atoms, 8 k-points, spin-polarised, 2 steps): 12 min on 16 vCPUs (AMD EPYC).", "r²SCAN relaxation in a fixed cell (71 atoms, 8 k-points, spin-polarised, 15 steps): 39 min on 32 vCPUs (AMD EPYC).", "r²SCAN single point (71 atoms, 8 k-points, spin-polarised): 2.0 min on 16 vCPUs (AMD EPYC).", "Together these used 40 vCPU-hours.", "Its runs, timed or not, include those on the perfect crystal, but not any shared ones behind its element's energy."]}}